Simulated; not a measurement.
{"formula": "ZrMn3Ni12", "space_group": "P4/mmm", "property": "electric field gradients and quadrupole couplings", "method": {"name": "r²SCAN", "program": "our DFT code", "known_error": "In our tests on 74 crystals, none a known magnet or with a U, 83 quadrupole couplings lay typically 10% from the measured ones, but small ones can be far off, and in four salts with nearly degenerate d orbitals Fe's Mössbauer splittings were mostly 1.6 to 3 times too large."}, "notes": ["The gradients are for atoms at rest. Vzz is the tensor's principal value of largest size. A coupling is the size of eQVzz/h, for the isotope's tabulated quadrupole moment Q (Stone, IAEA, INDC(NDS)-0833, 2021). A site's number counts its element's sites in the structure's order.", "The gradients are those of the magnetic state, whose order, uneven filling of the orbitals or slight distortion can give a site a gradient or an asymmetry that the structure's symmetry forbids. Where it makes a site's atoms differ, the largest is given. An NQR line leaves out the hyperfine field of that order, which would split it.", "The remaining notes are on the crystal's structure and ground state.", "r²SCAN can give a metal moments that are too large, or that the real one lacks, and can choose the wrong order."], "caution": "Some of these results are doubtful; see the notes after them.", "structure": {"cell": {"a": 3.605, "c": 14.28}, "sites": [["Zr", "1a", 0, 0, 0], ["Mn", "1b", 0, 0, 0.5], ["Mn", "2g", 0, 0, 0.2573], ["Ni", "1c", 0.5, 0.5, 0], ["Ni", "1d", 0.5, 0.5, 0.5], ["Ni", "2h", 0.5, 0.5, 0.255], ["Ni", "4i", 0, 0.5, 0.1342], ["Ni", "4i", 0, 0.5, 0.3781]], "relaxed_in": "r²SCAN", "starting_structure": "a guess, made by putting other elements into a known structure and scaling its cell"}, "values": {"sites": {"Zr": {"Vzz_1e21_V_per_m2": -0.09, "asymmetry": 0.0, "isotope": "91Zr", "quadrupole_coupling_size_MHz": 0.386, "highest_NQR_line_MHz": 0.116}, "Mn1": {"Vzz_1e21_V_per_m2": -0.14, "asymmetry": 0.0, "Vzz_axis": "along c", "isotope": "55Mn", "quadrupole_coupling_size_MHz": 1.16, "highest_NQR_line_MHz": 0.347}, "Mn2": {"Vzz_1e21_V_per_m2": -0.22, "asymmetry": 0.0, "Vzz_axis": "along c", "isotope": "55Mn", "quadrupole_coupling_size_MHz": 1.77, "highest_NQR_line_MHz": 0.531}, "Ni1": {"Vzz_1e21_V_per_m2": -5.07, "asymmetry": 0.0, "isotope": "61Ni", "quadrupole_coupling_size_MHz": 19.9, "highest_NQR_line_MHz": 9.94}, "Ni2": {"Vzz_1e21_V_per_m2": 1.11, "asymmetry": 0.0, "isotope": "61Ni", "quadrupole_coupling_size_MHz": 4.35, "highest_NQR_line_MHz": 2.18}, "Ni3": {"Vzz_1e21_V_per_m2": 2.05, "asymmetry": 0.0, "isotope": "61Ni", "quadrupole_coupling_size_MHz": 8.02, "highest_NQR_line_MHz": 4.01}, "Ni4": {"Vzz_1e21_V_per_m2": -0.73, "asymmetry": 0.96, "isotope": "61Ni", "quadrupole_coupling_size_MHz": 2.85, "highest_NQR_line_MHz": 1.63}, "Ni5": {"Vzz_1e21_V_per_m2": 1.29, "asymmetry": 0.61, "isotope": "61Ni", "quadrupole_coupling_size_MHz": 5.06, "highest_NQR_line_MHz": 2.68}}}, "ground_state": {"method": "r²SCAN", "program": "our DFT code", "energy_above_hull_meV_per_atom": 28, "magnetic_order": "ferromagnetic", "kind_of_order_is_decided_in_this_method": false}, "notes_on_the_results": {"notes": ["At Mn1, a coarser mesh of k-points changes the gradient by 8%.", "By Löwdin's projections, Mn1's d orbitals hold 5.72 electrons, and dxy + dx²−y² − (dxz + dyz)/2 − dz² is −0.01, with z along the axis of Vzz; Mn2's d orbitals hold 5.69 electrons, and dxy + dx²−y² − (dxz + dyz)/2 − dz² is −0.01, with z along the axis of Vzz. These counts move charge from anions to cations, so they compare only between sites with like neighbours, and to about 0.03 electron. A positive imbalance makes Vzz more positive, but uneven p orbitals, which aren't counted, often outweigh it.", "The gradient at Ni1, Ni2, Ni3, Ni4 and Ni5 is less sure than the known error says. In our repeats of gradients over 0.3 × 10²¹ V/m² that passed our other checks, our DFT code's and VASP's sizes differed by over a quarter at 17 of 48 sites of Ni and 12 of 44 of Ir, against 4% of all others.", "At Zr, Ni1, Ni2, Ni3, Ni4 and Ni5, a coarser mesh of k-points may change the gradient by up to a quarter, or by 0.04 × 10²¹ V/m² where it is small.", "Where the asymmetry is near 1, Vzz's sign and axis say little.", "The remaining notes are on the crystal's structure and ground state.", "The magnetic order is undecided, since the lowest states are too close to rank with confidence."]}, "run_times": {"this_property": ["Our DFT code, r²SCAN single point with electric field gradients, 2 runs (16 atoms, spin-polarised): 33 s (484 k-points) and 2.3 min (972 k-points) on 16 vCPUs.", "Our DFT code, r²SCAN single point (16 atoms, 1,296 k-points, spin-polarised): 83 s on 16 vCPUs (AMD EPYC).", "Together these used 68 vCPU-minutes."]}}